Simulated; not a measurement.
{"formula": "Sc2Hf3NbN6", "space_group": "C2/m", "property": "optical response and colour of a metal", "method": {"name": "r²SCAN", "program": "dft", "known_error": "In our tests on 21 metals, its reflectance near 633 nm missed the measured one by 4 percentage points in the median, but by 19 to 28 in copper, TiN and AuAl₂, and in an earlier test by 38 in VN."}, "notes": ["The spectrum is that of independent particles, without local fields or spin–orbit coupling. The free electrons' damping isn't calculated, but taken as 0.1 eV. The transitions between bands are smeared by 0.1 eV, and their lifetimes, which would smooth peaks and dips, are left out.", "A reflectance is a flat surface's at normal incidence, and the colour is that of its mirror reflection in daylight. They and ε are means over polarisations. The film is free-standing and has that mean ε, and the sunlight is AM1.5G. The sphere is far smaller than the wavelength, and a value for a range is a mean over photon energy.", "The lowest plasmon is taken as the first energy at which ε₁ rises through zero with an ε₂ under 2, or under 5 if that zero is sharp. The strongest peak of energy loss can lie far higher."], "structure": {"cell": {"a": 5.511, "b": 9.563, "c": 5.486, "beta": 109.64}, "sites": [["Sc", "4g", 0, 0.1664, 0], ["Hf", "2c", 0, 0, 0.5], ["Hf", "4h", 0, 0.333, 0.5], ["Nb", "2b", 0, 0.5, 0], ["N", "4i", 0.2465, 0, 0.2593], ["N", "8j", 0.2459, 0.1696, 0.7465]], "relaxed_in": "r²SCAN", "starting_structure": "a calculated one from the Alexandria database"}, "values": {"unscreened_plasma_energy_of_free_electrons_eV": 4.52, "least_unscreened_plasma_energy_over_polarisations_eV": 3.29, "polarisation_of_plasmon_and_onset": "in the direction in which the crystal conducts best", "lowest_plasmon_eV": 3.04, "interband_onset_eV": null, "width_of_clear_window_above_plasmon_eV": 0.0, "reflectance_percent": {"450 nm": 58, "550 nm": 78, "633 nm": 82, "650 nm": 83}, "permittivity_at_633_nm": {"ε1": -14, "ε2": 6.2}, "interband_ε2": {"0.5 eV": 52, "0.75 eV": 26, "1 eV": 115, "1.25 eV": 39, "1.5 eV": 17, "2 eV": 5.5, "3 eV": 1.6, "5 eV": 5.4}, "plasmonic_quality_−ε1/ε2_at_633_nm": 2.3, "colour_CIELAB": {"L*": 91, "a*": -3, "b*": 16, "C*": 17}, "sunlight_absorbed_by_an_opaque_piece_percent": 26, "daylight_through_a_10_nm_film_percent": 54, "width_of_hyperbolic_range_eV": 0.16, "absorption_of_a_small_sphere_in_water_um2_per_um3": {"400 to 700 nm": 53, "700 to 1350 nm": 2.2}, "mean_interband_ε2_from_800_to_2500_nm": 49}, "ground_state": {"method": "r²SCAN", "program": "dft", "energy_above_hull_meV_per_atom": 36, "magnetic_order": "none"}, "notes_on_the_results": {"notes": ["The free electrons' plasma energy is 4.52 eV (5.8 at 49° from c, 4.1 along b and 3.3 at 30° from a). The plasmon is given for light polarised in the direction in which the crystal conducts best. With the transitions between bands, the lowest plasmon lies at 3.04 eV, where that polarisation's ε₁ rises through zero and ε₂, with the free electrons' part, is 1.6.", "Up to 8 eV, the mean ε₂ of the transitions between bands has a local peak of 115 at 1.0 eV. For light polarised in the direction in which the crystal conducts best, the ε₂ of the transitions between bands is already over 1 at 0.3 eV, the lowest energy that is looked at, so no onset is given. It is over 1 at the plasmon, so no clear window, in which it would stay under 1, opens there.", "At 633 nm, depending on the polarisation, the reflectance runs from 80 to 84%, a contrast of 3 points by the unrounded values.", "Between 0.5 and 5 eV, a small sphere of it in water absorbs with its most prominent peak at 2.73 eV, where its cross-section for each volume is 120 μm² per μm³ and ε is −3.1 + 2.1i for the polarisation that absorbs most. The sphere's plasmon needs ε₁ near −3.5 and a small ε₂.", "From 0.63 eV to 0.79 eV the crystal is hyperbolic: ε₁ is negative for one polarisation and positive for another, and in both larger in size than ε₂. The loss matters least at 0.68 eV, where ε is −84 + 55i at 37° from c and 35 + 17i at 17° from a. Its lower end is set by the positive ε₁, and just beyond it ε is 23 + 24i at 19° from a. Its upper end is set by the negative ε₁, and just beyond it ε is −48 + 49i at 37° from c."]}, "run_times": {"this_property": ["r²SCAN single point with independent-particle optics (12 atoms, 8×8×8 k-mesh, 148 bands, k·p interpolation between the k-points): 85 s on 16 vCPUs (AMD EPYC)."]}}